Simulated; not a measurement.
{"layers_of": "Al", "formula": "Al", "series": "Only the coverage changes.", "face": "Cu(111)", "about": "Part of a network of reactions for the thermal atomic layer deposition of Cu on itself. The slab was cut from the crystal at rev-vdW-DF2's lattice (a = 3.608 Å), and is 6.2 Å thick, with its lowest 50% of atoms held. In rev-vdW-DF2's tests of this slab with Cl, CO and an adatom, a finer k-mesh than the energies' moved an energy of adsorption by up to 0.02 eV (1.4%), a wider cell (where the site was the same) by 0.03 eV (2.2%), and more held layers by 0.04 eV (3.0%), where the percentages are of those energies' mean size.", "method": "Plane-wave PAW DFT in our DFT code. rev-vdW-DF2 made the structures and vibrations, from starts that learned potentials proposed, and r²SCAN+rVV10, optB88-vdW and RPBE are single points on those structures. optB88-vdW is close kin to rev-vdW-DF2, so their agreement shows little. RPBE has no dispersion, so it binds large fragments too weakly, to the slab and to each other. A star marks what is adsorbed. Energies are electronic, with no zero-point energy unless they say so. PET-MAD ran with D3 dispersion. The slab is Cu64, with its lowest 32 atoms held, in a cell of 0.90 nm² by 22.5 Å, with a dipole correction. Its k-mesh is 2×2 shifted for structures and 4×4 shifted for energies, which are extrapolated from a Gaussian smearing of 0.2 eV. Each energy had a search for lower electronic states. rev-vdW-DF2's also tested for a magnet, and the other methods have spin only where it found one. Each layer is the lowest that was found with every copy whole and touching the slab, and with no atom of the slab over about 1.8 Å from its site. It has to repeat with the cell, so an order that doesn't fit is missed. Copies may not come within bonding distance, of about 1.25 single bonds, except by metal, Si or B atoms, or as bare P. Nothing here tests a layer against breaking up, or against a compound of the film.", "known_errors": ["Against 9 binding energies of H, O and small molecules on Ru, Rh and Ir, derived from measurements, the mean absolute error was 0.33 eV (29% of the mean size) in rev-vdW-DF2, 0.49 (43%) in r²SCAN+rVV10, 0.33 (29%) in optB88-vdW and 0.29 (25%) in RPBE. In rev-vdW-DF2, all of them were too strong. RPBE's error is mostly that of NH₃ and two alkanes, which it binds too weakly or not at all. In rev-vdW-DF2, 7 differences between them of over 0.2 eV (0.61 on average) were 25% off, and 100% had the right sign. So rev-vdW-DF2 missed our pass mark (0.2 eV and 25%, with differences under 50% off and 85% right in sign). Trends between faces are barely tested. No measured case had a halogen, a precursor or a large ligand, or was on Mo or a compound.", "Against the 7 densest layers seen in vacuum on Ru and Rh, the mean absolute error was 0.10 of a layer (17% of the mean size) in rev-vdW-DF2, 0.14 (23%) in r²SCAN+rVV10, 0.10 (17%) in optB88-vdW and 0.08 (14%) in RPBE. Ours end where one more molecule binds by under 30 kT, partly at assumed temperatures, and Cl's and Br's were 56% and 31% too dense in rev-vdW-DF2, though slow sticking may limit the measured ones. Against 2 measured falls of binding with coverage on Ru, the mean absolute error was 0.18 eV (41% of the mean size) in rev-vdW-DF2, 0.15 (34%) in r²SCAN+rVV10, 0.18 (40%) in optB88-vdW and 0.07 (16%) in RPBE. So rev-vdW-DF2 met our pass mark (20% in the layers, and 0.2 eV and 50% in the falls). No measured case was of a large ligand, or on Mo or a compound.", "For 42 random fragments and faces, a search twice as long from another seed differed by 0.010 eV a copy on average over 216 counts (4% of their mean change with coverage), and 0.24 at worst, where no atom of the slab had moved by over 0.8 Å. Where one had, it was 0.037 eV a copy on average over 69 counts (11% of their mean change with coverage), and 0.23 at worst.", "In 54 random cases with no spin in the narrower cells, VASP's r²SCAN+rVV10 gave the changes in a copy's mean energy with coverage within 0.011 eV of this program's on average (2.4% of their mean size), and 0.05 eV at worst."], "search": "At each count the learned potential PET-MAD began 64 to 80 relaxations, of ordered and random arrangements and of changes to the lowest. Another learned potential also ranked the lowest, with short anneals. DFT relaxed up to 4 of each count, and a lower one may exist.", "reaction": "Al(solid) → Al*", "how_to_read": "A further copy's energy is the mean for those added since the row before. Structures have z from the clean slab's highest atom. Only the last listed copy vibrates, with everything else still, and it needn't be a typical one.", "clean_face_in_rev-vdW-DF2": {"sides_Å": [[10.2, 0.0], [-5.1, 8.84]], "repeats_of_its_smallest_cell": 16, "work_function_eV": 5.02, "highest_atoms_Å": "Cu -0.03 1.49 -2.06; Cu -1.30 3.70 -2.06; Cu -2.58 5.91 -2.06; Cu -3.85 8.12 -2.06; Cu 2.52 1.49 -2.06; Cu 1.25 3.70 -2.06; Cu -0.03 5.91 -2.06; Cu -1.30 8.12 -2.06; Cu 5.08 1.49 -2.06; Cu 3.80 3.70 -2.06; Cu 2.52 5.91 -2.06; Cu 1.25 8.12 -2.06; Cu 7.63 1.49 -2.06; Cu 6.35 3.70 -2.06; Cu 5.07 5.91 -2.06; Cu 3.80 8.12 -2.06; Cu 1.24 0.75 0.00; Cu -0.03 2.96 0.00; Cu -1.31 5.17 0.00; Cu -2.58 7.38 0.00; Cu 3.80 0.75 0.00; Cu 2.52 2.96 0.00; Cu 1.24 5.17 0.00; Cu -0.03 7.38 0.00; Cu 6.35 0.75 0.00; Cu 5.07 2.96 0.00; Cu 3.80 5.17 0.00; Cu 2.52 7.38 0.00; Cu 8.90 0.75 0.00; Cu 7.62 2.96 0.00; Cu 6.35 5.17 0.00; Cu 5.07 7.38 0.00"}, "layers": [{"copies": 1, "per_nm²": 1.1, "each_further_copy_eV": {"rev-vdW-DF2": 0.22, "r²SCAN+rVV10": 0.33, "optB88-vdW": 0.14, "RPBE": 0.49, "range": "0.35 eV, 119% of their mean size (0.19 eV without RPBE)", "signs": "agree"}, "in_rev-vdW-DF2": {"copies_by_their_bonds": {"Al to 3 Cu": 1}, "bonds_to_the_slab_Å": {"Al–Cu": "2.42 to 2.43"}, "mean_bader_charge_e": 0.8, "work_function_eV": 4.66, "largest_move_of_a_slab_atom_Å": 0.06, "the_last_copy's_wavenumbers_cm-1": "115 116 240", "structure_Å": "Al 3.78 2.24 1.87"}}, {"copies": 4, "per_nm²": 4.4, "each_further_copy_eV": {"rev-vdW-DF2": -0.18, "r²SCAN+rVV10": -0.21, "optB88-vdW": -0.24, "RPBE": -0.08, "range": "0.16 eV, 90% of their mean size (0.06 eV without RPBE)", "signs": "agree"}, "mean_of_all_copies_eV": {"rev-vdW-DF2": -0.08, "r²SCAN+rVV10": -0.08, "optB88-vdW": -0.14, "RPBE": 0.07}, "in_rev-vdW-DF2": {"copies_by_their_bonds": {"Al to 3 Cu": 4}, "bonds_to_the_slab_Å": {"Al–Cu": "2.48 to 2.66"}, "to_the_nearest_other_copy_Å": "2.63", "contacts_of_bonding_length_between_copies": {"Al–Al": 4}, "mean_bader_charge_e": 0.55, "work_function_eV": 4.54, "largest_move_of_a_slab_atom_Å": 0.07, "the_last_copy's_wavenumbers_cm-1": "76 215 271", "structure_Å": "Al 9.16 2.12 2.04; Al 2.33 6.07 2.04; Al 2.74 8.68 2.04; Al 1.01 3.79 2.04"}}, {"copies": 6, "per_nm²": 6.7, "each_further_copy_eV": {"rev-vdW-DF2": -0.49, "r²SCAN+rVV10": -0.58, "optB88-vdW": -0.52, "RPBE": -0.39, "range": "0.19 eV, 38% of their mean size (0.09 eV without RPBE)", "signs": "agree"}, "mean_of_all_copies_eV": {"rev-vdW-DF2": -0.22, "r²SCAN+rVV10": -0.24, "optB88-vdW": -0.27, "RPBE": -0.09}, "in_rev-vdW-DF2": {"copies_by_their_bonds": {"Al to 3 Cu": 6}, "bonds_to_the_slab_Å": {"Al–Cu": "2.51 to 2.59"}, "to_the_nearest_other_copy_Å": "2.69 to 2.71", "contacts_of_bonding_length_between_copies": {"Al–Al": 9}, "mean_bader_charge_e": 0.5, "work_function_eV": 4.54, "largest_move_of_a_slab_atom_Å": 0.07, "the_last_copy's_wavenumbers_cm-1": "117 211 241", "structure_Å": "Al 2.53 1.62 2.08; Al -1.20 8.06 2.12; Al 2.50 4.32 2.08; Al 1.12 6.72 2.12; Al 6.24 8.05 2.08; Al 3.88 6.72 2.08"}}, {"copies": 8, "per_nm²": 8.9, "each_further_copy_eV": {"rev-vdW-DF2": -0.36, "r²SCAN+rVV10": -0.37, "optB88-vdW": -0.38, "RPBE": -0.24, "range": "0.14 eV, 41% of their mean size (0.02 eV without RPBE)", "signs": "agree"}, "mean_of_all_copies_eV": {"rev-vdW-DF2": -0.25, "r²SCAN+rVV10": -0.27, "optB88-vdW": -0.3, "RPBE": -0.12}, "in_rev-vdW-DF2": {"copies_by_their_bonds": {"Al to 3 Cu": 8}, "bonds_to_the_slab_Å": {"Al–Cu": "2.45 to 2.80"}, "to_the_nearest_other_copy_Å": "2.68 to 2.75", "contacts_of_bonding_length_between_copies": {"Al–Al": 14}, "mean_bader_charge_e": 0.43, "work_function_eV": 4.47, "largest_move_of_a_slab_atom_Å": 0.09, "the_last_copy's_wavenumbers_cm-1": "143 189 254", "structure_Å": "Al 3.80 3.62 2.19; Al 8.87 2.32 2.16; Al 6.54 3.67 2.12; Al 5.00 8.74 2.16; Al 2.47 6.05 2.07; Al 5.21 6.02 2.18; Al 2.23 1.36 2.11; Al 0.91 3.88 2.16"}}, {"copies": 10, "per_nm²": 11.1, "each_further_copy_eV": {"rev-vdW-DF2": -0.7, "r²SCAN+rVV10": -0.82, "optB88-vdW": -0.68, "RPBE": -0.59, "range": "0.23 eV, 33% of their mean size (0.14 eV without RPBE)", "signs": "agree"}, "mean_of_all_copies_eV": {"rev-vdW-DF2": -0.34, "r²SCAN+rVV10": -0.38, "optB88-vdW": -0.37, "RPBE": -0.22}, "in_rev-vdW-DF2": {"copies_by_their_bonds": {"Al to 3 Cu": 10}, "bonds_to_the_slab_Å": {"Al–Cu": "2.51 to 2.70"}, "to_the_nearest_other_copy_Å": "2.65 to 2.75", "contacts_of_bonding_length_between_copies": {"Al–Al": 21}, "mean_bader_charge_e": 0.4, "work_function_eV": 4.5, "largest_move_of_a_slab_atom_Å": 0.09, "the_last_copy's_wavenumbers_cm-1": "180 203 281", "structure_Å": "Al 5.03 1.27 2.15; Al 9.99 -0.06 2.16; Al 7.71 1.29 2.13; Al 4.98 6.09 2.15; Al 3.59 3.70 2.15; Al 6.36 3.69 2.21; Al 2.63 -0.05 2.19; Al 1.22 2.43 2.16; Al -2.41 6.05 2.15; Al -1.09 3.72 2.13"}}, {"copies": 12, "per_nm²": 13.3, "each_further_copy_eV": {"rev-vdW-DF2": -0.47, "r²SCAN+rVV10": -0.48, "optB88-vdW": -0.46, "RPBE": -0.33, "range": "0.15 eV, 34% of their mean size (0.02 eV without RPBE)", "signs": "agree"}, "mean_of_all_copies_eV": {"rev-vdW-DF2": -0.36, "r²SCAN+rVV10": -0.4, "optB88-vdW": -0.39, "RPBE": -0.24}, "in_rev-vdW-DF2": {"copies_by_their_bonds": {"Al to 3 Cu": 12}, "bonds_to_the_slab_Å": {"Al–Cu": "2.55 to 2.72"}, "to_the_nearest_other_copy_Å": "2.65 to 2.69", "contacts_of_bonding_length_between_copies": {"Al–Al": 27}, "mean_bader_charge_e": 0.37, "work_function_eV": 4.49, "largest_move_of_a_slab_atom_Å": 0.08, "the_last_copy's_wavenumbers_cm-1": "187 205 251", "structure_Å": "Al 4.97 1.41 2.20; Al 4.95 8.92 2.20; Al 7.75 1.42 2.20; Al 6.33 6.51 2.21; Al 3.57 3.83 2.17; Al 6.36 3.82 2.20; Al -2.47 8.93 2.20; Al 1.23 2.50 2.17; Al -1.06 6.51 2.17; Al -1.06 3.82 2.17; Al 1.27 7.85 2.17; Al 3.55 6.51 2.17"}}, {"copies": 14, "per_nm²": 15.5, "each_further_copy_eV": {"rev-vdW-DF2": 0.29, "r²SCAN+rVV10": 0.01, "optB88-vdW": 0.31, "RPBE": 0.39, "range": "0.38 eV, 152% of their mean size (0.30 eV without RPBE)", "signs": "too near zero to tell"}, "mean_of_all_copies_eV": {"rev-vdW-DF2": -0.27, "r²SCAN+rVV10": -0.34, "optB88-vdW": -0.29, "RPBE": -0.15}, "in_rev-vdW-DF2": {"copies_by_their_bonds": {"Al to 3 Cu": 14}, "bonds_to_the_slab_Å": {"Al–Cu": "2.52 to 2.71"}, "to_the_nearest_other_copy_Å": "2.50 to 2.64", "contacts_of_bonding_length_between_copies": {"Al–Al": 36}, "work_function_eV": 4.29, "largest_move_of_a_slab_atom_Å": 0.07, "the_last_copy's_wavenumbers_cm-1": "147 269 360", "structure_Å": "Al 1.22 8.13 2.22; Al -0.03 5.86 2.23; Al 5.06 5.91 2.23; Al 3.54 3.54 2.21; Al 3.82 8.18 2.24; Al 6.35 3.69 2.22; Al 7.68 1.51 2.23; Al -1.07 3.57 2.20; Al 5.01 1.50 2.24; Al -2.57 5.92 2.21; Al -3.85 8.42 2.21; Al 1.21 2.24 2.13; Al -1.35 8.18 2.24; Al 2.47 5.85 2.24"}}, {"copies": 16, "per_nm²": 17.7, "each_further_copy_eV": {"rev-vdW-DF2": 0.46, "r²SCAN+rVV10": 0.13, "optB88-vdW": 0.52, "RPBE": 0.51, "range": "0.39 eV, 96% of their mean size (0.39 eV without RPBE)", "signs": "agree"}, "mean_of_all_copies_eV": {"rev-vdW-DF2": -0.18, "r²SCAN+rVV10": -0.28, "optB88-vdW": -0.19, "RPBE": -0.06}, "in_rev-vdW-DF2": {"copies_by_their_bonds": {"Al to 3 Cu": 16}, "bonds_to_the_slab_Å": {"Al–Cu": "2.64"}, "to_the_nearest_other_copy_Å": "2.55", "contacts_of_bonding_length_between_copies": {"Al–Al": 48}, "work_function_eV": 4.07, "largest_move_of_a_slab_atom_Å": 0.06, "the_last_copy's_wavenumbers_cm-1": "118 352 356", "structure_Å": "Al 1.22 8.13 2.24; Al -0.06 5.92 2.24; Al 5.05 5.92 2.24; Al 1.22 3.72 2.24; Al 3.77 3.72 2.24; Al 3.77 8.13 2.25; Al 6.32 3.72 2.24; Al 7.60 1.51 2.25; Al -1.33 3.72 2.24; Al 5.05 1.51 2.24; Al -2.61 5.92 2.24; Al -3.88 8.13 2.24; Al -0.06 1.51 2.24; Al -1.33 8.13 2.24; Al 2.50 1.51 2.25; Al 2.50 5.92 2.24"}}], "denser_layers": "With 17 copies PET-MAD's relaxations left no such layer: a copy rose out of contact with the slab (32 starts). DFT didn't try that count. So the last row is where the search ended, and a real layer may saturate before or after it.", "unevenness": "In rev-vdW-DF2 these counts lie above patches of a thinner and a denser layer: 4 (1.14 eV a cell), 6 (0.87 eV a cell), 8 (0.88 eV a cell), 10 (0.21 eV a cell). Either the copies gather into islands, or the cell or the search missed a lower arrangement.", "whether_the_methods_agree_on_further_copies": {"margin_eV": 0.05, "on_each_member's_sign": {"agree": 7, "disagree": 0, "too_close_to_tell": 1}, "on_each_pair's_order": {"agree": 25, "disagree": 2, "too_close_to_tell": 1}}, "run_times": ["a search for a fragment's layers with the learned potential PET-MAD (84 atoms): 1,303 s on 16 vCPUs (AMD EPYC).", "anneals by molecular dynamics, and relaxations with a learned potential, and not DFT, 8 runs (65 to 80 atoms): 85 to 157 s each on one shared H100.", "relaxations with a learned potential, and not DFT, 8 runs (65 to 80 atoms): 1 to 2 s each on one shared H100.", "rev-vdW-DF2 relaxation of a slab in our DFT code, 24 runs (64 to 80 atoms): 25 to 238 s each on 16 vCPUs (AMD EPYC, Intel Xeon).", "rev-vdW-DF2 single point on a slab in our DFT code, with a search for lower electronic states, 10 runs (64 to 80 atoms): 61 to 1,685 s each on 16 vCPUs (AMD EPYC, Intel Xeon).", "r²SCAN+rVV10 single point on a slab in our DFT code, with a search for lower electronic states, 9 runs (64 to 80 atoms): 156 to 489 s each on 16 vCPUs (AMD EPYC, Intel Xeon).", "optB88-vdW single point on a slab in our DFT code, with a search for lower electronic states, 9 runs (64 to 80 atoms): 44 to 144 s each on 16 vCPUs (AMD EPYC, Intel Xeon).", "RPBE single point on a slab in our DFT code, with a search for lower electronic states, 9 runs (64 to 80 atoms): 32 to 141 s each on 16 vCPUs (AMD EPYC, Intel Xeon).", "rev-vdW-DF2 force constants of an adsorbate by finite differences in our DFT code, 8 runs (65 to 80 atoms): 65 to 257 s each on 16 vCPUs (AMD EPYC, Intel Xeon)."]}